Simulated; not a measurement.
{"formula": "Mn(HF2)2", "space_group": "Fddd", "property": "orbital make-up of the electronic states", "method": {"name": "r²SCAN+U (U = 1.7 eV on Mn), with Löwdin's projections of the states", "program": "our DFT code", "known_error": "In our tests on eleven compounds of Cr to Ni, VASP's U, which acts on other orbitals than our DFT code's, gave the d states 1 to 9 points more of the valence edge, in one made the lowest empty state another band's, and moved the d states' centre up by up to 0.4 eV and the anion's p down by up to 0.6 in the five where those were compared, while another choice of orbitals often changes a share by 10 to 60% of itself."}, "notes": ["Our DFT code projects the states on free atoms' orbitals, made orthogonal by Löwdin's method, and our own script averages over energy, so counts and shares are approximate.", "A shell's centre is the mean energy of the middle 80% of its filled states, over all its element's atoms, and its marks are the means around their 10% and 90% points. Its count includes its share of the bonds, so a formally empty shell has one too.", "What a shell has below the lowest energy that is counted, as in the 2s bands of N, O and F, is left out, so its count can be short.", "Energies are from the valence-band top, and states are counted down to −12 eV. A shell may have gaps between its marks, so its centre is a mean and needn't be a level. Weight in a distant band can pull a mark far out, and the centre too.", "The U lowers the filled states of the shell that it acts on and raises the empty ones, so these figures depend on its size.", "The shares of the highest filled and the lowest empty state are means over any states that are degenerate with them. Those within 0.3 eV can differ, since a flatter band nearby can outweigh that state.", "The remaining notes are on the crystal's structure and ground state.", "In our tests on five chlorides and bromides, the gap in r²SCAN with a U was up to 1.5 eV too narrow. We have tested no fluoride, whose gap may be several eV too narrow.", "r²SCAN+U can choose the wrong magnetic order, or give one to a crystal that really has none."], "caution": "Some of these results are doubtful; see the notes after them.", "values": {"filled_shells": {"Mn 3d": {"electrons_per_atom": 5.1, "centre_eV": -1.22, "lower_mark_eV": -4.2, "upper_mark_eV": -0.3}, "H 1s": {"electrons_per_atom": 0.3, "centre_eV": -7.66, "lower_mark_eV": -8.2, "upper_mark_eV": -6.4}, "F 2p": {"electrons_per_atom": 5.7, "centre_eV": -3.91, "lower_mark_eV": -7.0, "upper_mark_eV": -2.4}}, "shares_within_0.3_eV_of_the_valence_band_top_percent": {"Mn 3d": 73, "F 2p": 25, "the rest": 2}, "shares_within_0.3_eV_of_the_conduction_band_bottom_percent": {"H 1s": 15, "F 2p": 2, "Mn 3d": 1, "the rest": 82}, "shares_of_the_highest_filled_state_percent": {"Mn 3d": 69, "F 2p": 30, "the rest": 1}, "shares_of_the_lowest_empty_state_percent": {"H 1s": 15, "Mn 3d": 1, "the rest": 83}}, "structure": {"origin_choice": 2, "cell": {"a": 5.436, "b": 9.578, "c": 9.992}, "sites": [["Mn", "8a", 0.125, 0.125, 0.125], ["H", "16g", 0.125, 0.125, 0.5054], ["F", "32h", 0.0388, 0.3013, 0.9917]], "relaxed_in": "r²SCAN+U (U = 1.7 eV on Mn)", "starting_structure": "a calculated one, made by putting other elements into a structure from the Materials Project or the Crystallography Open Database and relaxing it with the learned potential PET-OMat"}, "ground_state": {"method": "r²SCAN+U", "program": "our DFT code", "energy_above_hull_meV_per_atom": 0, "magnetic_order": "antiferromagnetic"}, "notes_on_the_results": {"notes": ["The rest of the states lies in shells that aren't named, such as most elements' outer s, or in no orbital, as between the atoms. At the conduction-band bottom it is so large that the named shells are a poor description. Most metals' empty p shells aren't projected on, so their neighbours' counts and shares take in part of that weight."]}, "run_times": {"this_property": ["Our DFT code, r²SCAN+U single point with density of states (14 atoms, 6×6×6 k-mesh, 13×13×13 k-mesh for the density of states, spin-polarised): 74 s on 16 vCPUs (Intel Xeon)."]}}